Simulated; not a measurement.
{"material": "amorphous Tb₀.₆Hf₀.₄O₁.₇ on GaN", "family": "amorphous insulators on GaN and silicon carbide", "design": {"channel": "GaN", "host": "Tb", "guest": "Hf", "share": 0.4, "nitrogen": 0}, "what": "one periodic stack of amorphous Tb₀.₆Hf₀.₄O₁.₇ and GaN(0001), with two interfaces", "formula": "Ga120Hf16Tb24H18N120O77", "method": "Quenched from the melt with the learned potential PET-MAD, and partly relaxed in r²SCAN (our DFT code) with the channel's inner planes held. The barriers use this stack's line-up, HSE06 edges for the channel, and dielectric-dependent PBE0 edges for the vibrating glass. The channel is two mirrored halves, whose backs are capped with hydrogen and face each other across a gap.", "check_against_measurements": {"summary": "Barriers for holes were compared with 18 photoemission values from three groups, mostly of simple oxides on GaN. A change of insulator within one group's values was 0.63 eV off, against 1.03 eV for predicting no change, but among the metal oxides alone it was hardly better than predicting no change. Barriers for electrons failed the same check (1.6 eV off, no better than no change), and oxynitrides, the interface's own dipole and the other properties are unchecked.", "properties": {"barrier for holes": {"bar": "missed, with an error in a change of 0.63 eV, where 0.5 was allowed and predicting no change gives 1.03", "least_change_taken_as_resolved": "0.65 eV"}}, "failed": {"barrier for electrons": "an error in a change of 1.63 eV, against a bar of 0.50 and 1.60 for predicting no change"}}, "known_limit": "Against 12 measured cases on GaN and SiC, ten of this method's conduction edges were within about 0.8 eV, as often high as low. MgO's was about 3 eV too low, and that of an oxide of Al and Ti 1.5 eV too high. So a change in the barrier for electrons between insulators was no better than predicting none. Where our DFT code holds a lanthanide's 4f shell in the core, it uses pslibrary's PAW files with an added f projector. That projector was set by agreement with VASP, so a repeat in VASP isn't wholly independent.", "caveats": ["The learned potential treated Tb as Y. DFT has Tb with its 4f shell in the core, so the edges leave out any 4f levels.", "By our own rule, a cell is partly crystallised if its cations' strongest Bragg peak is over half a perfect crystal's. Glassy ones have 0.15 to 0.4 of it, and some lie between.", "The hybrid's gaps of these glasses can miss those of real films by about 2 eV either way. Silica's is 9.9 eV against a measured 8.9 (Afanas'ev and Stesmans, 2000), and MgO's barriers on GaN are 2.3 eV for holes and 0.1 for electrons, against a measured 1.2 and 2.8 (Supardan and colleagues, 2019)."], "quench_ps": 13.8, "partly_crystallised": false, "strongest_bragg_peak_of_the_cations": 0.436, "barriers_ev": {"electrons": 1.458, "holes": 1.289}, "r2scan_gap_at_one_k_point_ev": 2.404, "largest_force_left_ev_angstrom": 0.05, "structure_from_learned_potential": {"lattice_angstrom": [[9.567, 5.524, 0.0], [-9.567, 5.524, 0.0], [0.0, 0.0, 45.947]], "sites_fractional": [["Ga", 0.9965, 0.501, 0.6036], ["Ga", 0.1606, 0.836, 0.6136], ["Ga", 0.0008, 0.0068, 0.6119], ["Ga", 0.1638, 0.3335, 0.6124], ["Ga", 0.3252, 0.6622, 0.612], ["Ga", 0.3314, 0.1682, 0.608], ["Ga", 0.4931, 0.5027, 0.6097], ["Ga", 0.6686, 0.836, 0.6128], ["Ga", 0.4909, 0.996, 0.6103], ["Ga", 0.6577, 0.3311, 0.609], ["Ga", 0.8264, 0.6618, 0.6101], ["Ga", 0.8196, 0.1671, 0.6115], ["N", 0.1627, 0.6708, 0.597], ["N", 0.3249, 0.9958, 0.5961], ["N", 0.1624, 0.1698, 0.5963], ["N", 0.3245, 0.4985, 0.5964], ["N", 0.4963, 0.8285, 0.5983], ["N", 0.4955, 0.3381, 0.5951], ["N", 0.6632, 0.668, 0.5967], ["N", 0.8326, 0.0056, 0.5978], ["N", 0.6564, 0.1634, 0.5957], ["N", 0.8286, 0.4971, 0.5954], ["N", 0.9943, 0.8349, 0.5982], ["N", 0.9951, 0.3318, 0.5977], ["Ga", 0.1685, 0.6696, 0.5538], ["Ga", 0.3322, 0.9989, 0.5541], ["Ga", 0.1657, 0.167, 0.5541], ["Ga", 0.332, 0.4997, 0.5542], ["Ga", 0.5002, 0.8325, 0.5551], ["Ga", 0.4993, 0.3342, 0.5535], ["Ga", 0.6661, 0.6675, 0.5543], ["Ga", 0.8332, 0.0003, 0.555], ["Ga", 0.6653, 0.1657, 0.5538], ["Ga", 0.8315, 0.4998, 0.5529], ["Ga", 0.0001, 0.8342, 0.5551], ["Ga", 0.9997, 0.3311, 0.554], ["N", 0.0, 0.5, 0.5402], ["N", 0.1667, 0.8333, 0.5402], ["N", 0.0, 0.0, 0.5402], ["N", 0.1667, 0.3333, 0.5402], ["N", 0.3333, 0.6667, 0.5402], ["N", 0.3333, 0.1667, 0.5402], ["N", 0.5, 0.5, 0.5402], ["N", 0.6667, 0.8333, 0.5402], ["N", 0.5, 0.0, 0.5402], ["N", 0.6667, 0.3333, 0.5402], ["N", 0.8333, 0.6667, 0.5402], ["N", 0.8333, 0.1667, 0.5402], ["Ga", 0.0, 0.5, 0.4976], ["Ga", 0.1667, 0.8333, 0.4976], ["Ga", 0.0, 0.0, 0.4976], ["Ga", 0.1667, 0.3333, 0.4976], ["Ga", 0.3333, 0.6667, 0.4976], ["Ga", 0.3333, 0.1667, 0.4976], ["Ga", 0.5, 0.5, 0.4976], ["Ga", 0.6667, 0.8333, 0.4976], ["Ga", 0.5, 0.0, 0.4976], ["Ga", 0.6667, 0.3333, 0.4976], ["Ga", 0.8333, 0.6667, 0.4976], ["Ga", 0.8333, 0.1667, 0.4976], ["N", 0.1667, 0.6667, 0.4837], ["N", 0.3333, 1.0, 0.4837], ["N", 0.1667, 0.1667, 0.4837], ["N", 0.3333, 0.5, 0.4837], ["N", 0.5, 0.8333, 0.4837], ["N", 0.5, 0.3333, 0.4837], ["N", 0.6667, 0.6667, 0.4837], ["N", 0.8333, 1.0, 0.4837], ["N", 0.6667, 0.1667, 0.4837], ["N", 0.8333, 0.5, 0.4837], ["N", 0.0, 0.8333, 0.4837], ["N", 1.0, 0.3333, 0.4837], ["Ga", 0.1667, 0.6667, 0.4411], ["Ga", 0.3333, 1.0, 0.4411], ["Ga", 0.1667, 0.1667, 0.4411], ["Ga", 0.3333, 0.5, 0.4411], ["Ga", 0.5, 0.8333, 0.4411], ["Ga", 0.5, 0.3333, 0.4411], ["Ga", 0.6667, 0.6667, 0.4411], ["Ga", 0.8333, 1.0, 0.4411], ["Ga", 0.6667, 0.1667, 0.4411], ["Ga", 0.8333, 0.5, 0.4411], ["Ga", 0.0, 0.8333, 0.4411], ["Ga", 1.0, 0.3333, 0.4411], ["N", 0.0, 0.5, 0.4271], ["N", 0.1667, 0.8333, 0.4271], ["N", 0.0, 0.0, 0.4271], ["N", 0.1667, 0.3333, 0.4271], ["N", 0.3333, 0.6667, 0.4271], ["N", 0.3333, 0.1667, 0.4271], ["N", 0.5, 0.5, 0.4271], ["N", 0.6667, 0.8333, 0.4271], ["N", 0.5, 0.0, 0.4271], ["N", 0.6667, 0.3333, 0.4271], ["N", 0.8333, 0.6667, 0.4271], ["N", 0.8333, 0.1667, 0.4271], ["Ga", 0.0, 0.5, 0.3845], ["Ga", 0.1667, 0.8333, 0.3845], ["Ga", 0.0, 0.0, 0.3845], ["Ga", 0.1667, 0.3333, 0.3845], ["Ga", 0.3333, 0.6667, 0.3845], ["Ga", 0.3333, 0.1667, 0.3845], ["Ga", 0.5, 0.5, 0.3845], ["Ga", 0.6667, 0.8333, 0.3845], ["Ga", 0.5, 0.0, 0.3845], ["Ga", 0.6667, 0.3333, 0.3845], ["Ga", 0.8333, 0.6667, 0.3845], ["Ga", 0.8333, 0.1667, 0.3845], ["N", 0.1667, 0.6667, 0.3706], ["N", 0.3333, 1.0, 0.3706], ["N", 0.1667, 0.1667, 0.3706], ["N", 0.3333, 0.5, 0.3706], ["N", 0.5, 0.8333, 0.3706], ["N", 0.5, 0.3333, 0.3706], ["N", 0.6667, 0.6667, 0.3706], ["N", 0.8333, 1.0, 0.3706], ["N", 0.6667, 0.1667, 0.3706], ["N", 0.8333, 0.5, 0.3706], ["N", 0.0, 0.8333, 0.3706], ["N", 1.0, 0.3333, 0.3706], ["H", 0.3333, 1.0, 0.3484], ["H", 0.1667, 0.1667, 0.3484], ["H", 0.3333, 0.5, 0.3484], ["H", 0.5, 0.8333, 0.3484], ["H", 0.6667, 0.6667, 0.3484], ["H", 0.6667, 0.1667, 0.3484], ["H", 0.8333, 0.5, 0.3484], ["H", 0.0, 0.8333, 0.3484], ["H", 1.0, 0.3333, 0.3484], ["Ga", 1.0, 0.4953, 0.0001], ["Ga", 0.1616, 0.8277, 0.9999], ["Ga", 0.9976, 0.9938, 0.0005], ["Ga", 0.1656, 0.3268, 0.9986], ["Ga", 0.3342, 0.657, 0.9984], ["Ga", 0.3305, 0.162, 0.9984], ["Ga", 0.4994, 0.4967, 0.0001], ["Ga", 0.666, 0.8286, 0.001], ["Ga", 0.4983, 0.9959, 0.0028], ["Ga", 0.6666, 0.3316, 0.0012], ["Ga", 0.8308, 0.6612, 0.0001], ["Ga", 0.8354, 0.161, 0.0017], ["N", 0.1692, 0.6631, 0.0131], ["N", 0.3297, 0.9953, 0.0137], ["N", 0.1648, 0.1619, 0.0135], ["N", 0.3317, 0.4935, 0.0138], ["N", 0.4972, 0.8266, 0.0137], ["N", 0.4975, 0.3291, 0.0137], ["N", 0.6653, 0.6623, 0.0143], ["N", 0.8314, 0.9939, 0.015], ["N", 0.6674, 0.1633, 0.0145], ["N", 0.8342, 0.4956, 0.0144], ["N", 0.9977, 0.8281, 0.0145], ["N", 0.0002, 0.3293, 0.0139], ["Ga", 0.1676, 0.6665, 0.056], ["Ga", 0.3322, 0.9998, 0.0564], ["Ga", 0.1667, 0.1665, 0.056], ["Ga", 0.333, 0.4992, 0.0562], ["Ga", 0.4993, 0.8316, 0.0565], ["Ga", 0.4992, 0.3327, 0.0562], ["Ga", 0.6667, 0.6658, 0.0566], ["Ga", 0.8333, 0.9992, 0.057], ["Ga", 0.6673, 0.1667, 0.0569], ["Ga", 0.8339, 0.4997, 0.0566], ["Ga", 0.9997, 0.8326, 0.0566], ["Ga", 0.0006, 0.3332, 0.0564], ["N", 0.0, 0.5, 0.0705], ["N", 0.1667, 0.8333, 0.0705], ["N", 0.0, 0.0, 0.0705], ["N", 0.1667, 0.3333, 0.0705], ["N", 0.3333, 0.6667, 0.0705], ["N", 0.3333, 0.1667, 0.0705], ["N", 0.5, 0.5, 0.0705], ["N", 0.6667, 0.8333, 0.0705], ["N", 0.5, 0.0, 0.0705], ["N", 0.6667, 0.3333, 0.0705], ["N", 0.8333, 0.6667, 0.0705], ["N", 0.8333, 0.1667, 0.0705], ["Ga", 0.0, 0.5, 0.113], ["Ga", 0.1667, 0.8333, 0.113], ["Ga", 0.0, 0.0, 0.113], ["Ga", 0.1667, 0.3333, 0.113], ["Ga", 0.3333, 0.6667, 0.113], ["Ga", 0.3333, 0.1667, 0.113], ["Ga", 0.5, 0.5, 0.113], ["Ga", 0.6667, 0.8333, 0.113], ["Ga", 0.5, 0.0, 0.113], ["Ga", 0.6667, 0.3333, 0.113], ["Ga", 0.8333, 0.6667, 0.113], ["Ga", 0.8333, 0.1667, 0.113], ["N", 0.1667, 0.6667, 0.127], ["N", 0.3333, 1.0, 0.127], ["N", 0.1667, 0.1667, 0.127], ["N", 0.3333, 0.5, 0.127], ["N", 0.5, 0.8333, 0.127], ["N", 0.5, 0.3333, 0.127], ["N", 0.6667, 0.6667, 0.127], ["N", 0.8333, 1.0, 0.127], ["N", 0.6667, 0.1667, 0.127], ["N", 0.8333, 0.5, 0.127], ["N", 0.0, 0.8333, 0.127], ["N", 1.0, 0.3333, 0.127], ["Ga", 0.1667, 0.6667, 0.1696], ["Ga", 0.3333, 1.0, 0.1696], ["Ga", 0.1667, 0.1667, 0.1696], ["Ga", 0.3333, 0.5, 0.1696], ["Ga", 0.5, 0.8333, 0.1696], ["Ga", 0.5, 0.3333, 0.1696], ["Ga", 0.6667, 0.6667, 0.1696], ["Ga", 0.8333, 1.0, 0.1696], ["Ga", 0.6667, 0.1667, 0.1696], ["Ga", 0.8333, 0.5, 0.1696], ["Ga", 0.0, 0.8333, 0.1696], ["Ga", 1.0, 0.3333, 0.1696], ["N", 0.0, 0.5, 0.1835], ["N", 0.1667, 0.8333, 0.1835], ["N", 0.0, 0.0, 0.1835], ["N", 0.1667, 0.3333, 0.1835], ["N", 0.3333, 0.6667, 0.1835], ["N", 0.3333, 0.1667, 0.1835], ["N", 0.5, 0.5, 0.1835], ["N", 0.6667, 0.8333, 0.1835], ["N", 0.5, 0.0, 0.1835], ["N", 0.6667, 0.3333, 0.1835], ["N", 0.8333, 0.6667, 0.1835], ["N", 0.8333, 0.1667, 0.1835], ["Ga", 0.0, 0.5, 0.2261], ["Ga", 0.1667, 0.8333, 0.2261], ["Ga", 0.0, 0.0, 0.2261], ["Ga", 0.1667, 0.3333, 0.2261], ["Ga", 0.3333, 0.6667, 0.2261], ["Ga", 0.3333, 0.1667, 0.2261], ["Ga", 0.5, 0.5, 0.2261], ["Ga", 0.6667, 0.8333, 0.2261], ["Ga", 0.5, 0.0, 0.2261], ["Ga", 0.6667, 0.3333, 0.2261], ["Ga", 0.8333, 0.6667, 0.2261], ["Ga", 0.8333, 0.1667, 0.2261], ["N", 0.1667, 0.6667, 0.24], ["N", 0.3333, 1.0, 0.24], ["N", 0.1667, 0.1667, 0.24], ["N", 0.3333, 0.5, 0.24], ["N", 0.5, 0.8333, 0.24], ["N", 0.5, 0.3333, 0.24], ["N", 0.6667, 0.6667, 0.24], ["N", 0.8333, 1.0, 0.24], ["N", 0.6667, 0.1667, 0.24], ["N", 0.8333, 0.5, 0.24], ["N", 0.0, 0.8333, 0.24], ["N", 1.0, 0.3333, 0.24], ["H", 0.3333, 1.0, 0.2622], ["H", 0.1667, 0.1667, 0.2622], ["H", 0.3333, 0.5, 0.2622], ["H", 0.5, 0.8333, 0.2622], ["H", 0.6667, 0.6667, 0.2622], ["H", 0.6667, 0.1667, 0.2622], ["H", 0.8333, 0.5, 0.2622], ["H", 0.0, 0.8333, 0.2622], ["H", 1.0, 0.3333, 0.2622], ["O", 0.8027, 0.1845, 0.651], ["Tb", 0.796, 0.6561, 0.882], ["O", 0.6023, 0.1734, 0.7506], ["O", 0.2794, 0.6292, 0.6512], ["O", 0.913, 0.7205, 0.842], ["O", 0.4278, 0.2751, 0.8461], ["O", 0.6267, 0.7931, 0.7417], ["Hf", 0.6644, 0.1523, 0.9421], ["O", 0.6114, 0.4861, 0.7477], ["Tb", 0.6078, 0.164, 0.6777], ["O", 0.2548, 0.4985, 0.7192], ["O", 0.6679, 0.822, 0.9602], ["Hf", 0.8341, 0.9794, 0.9339], ["O", 0.6755, 0.0317, 0.7881], ["O", 0.017, 0.5058, 0.9596], ["O", 0.9302, 0.8671, 0.7614], ["O", 0.462, 0.2395, 0.7897], ["Hf", 0.5397, 0.6676, 0.9328], ["O", 0.6418, 0.3425, 0.7058], ["Tb", 0.2454, 0.1602, 0.8114], ["Tb", 0.6286, 0.4844, 0.675], ["O", 0.8182, 0.1191, 0.8608], ["O", 0.9033, 0.638, 0.7351], ["Hf", 0.5646, 0.672, 0.8158], ["O", 0.0543, 0.7581, 0.7943], ["Tb", 0.0439, 0.23, 0.8754], ["Tb", 0.4932, 0.3314, 0.9332], ["O", 0.3297, 0.1687, 0.6467], ["Tb", 0.1504, 0.0153, 0.9273], ["O", 0.15, 0.8197, 0.9592], ["O", 0.7029, 0.8516, 0.833], ["Hf", 0.2919, 0.6634, 0.8766], ["O", 0.4509, 0.6996, 0.6937], ["O", 0.3497, 0.6479, 0.9571], ["O", 0.4005, 0.6018, 0.8484], ["O", 0.7024, 0.0393, 0.913], ["O", 0.9784, 0.3443, 0.8299], ["O", 0.0941, 0.9478, 0.7105], ["O", 0.7127, 0.8586, 0.6519], ["O", 0.2442, 0.0026, 0.8375], ["Tb", 0.3218, 0.8198, 0.6777], ["Tb", 0.1117, 0.8071, 0.7466], ["Hf", 0.25, 0.1466, 0.6838], ["O", 0.0047, 0.0308, 0.8166], ["O", 0.38, 0.0994, 0.7027], ["O", 0.3021, 0.9654, 0.9077], ["Tb", 0.6353, 0.9117, 0.8737], ["O", 0.9698, 0.3303, 0.9061], ["Hf", 0.3957, 0.4141, 0.8695], ["O", 0.1586, 0.6216, 0.8416], ["O", 0.9817, 0.7947, 0.9091], ["O", 0.3257, 0.2419, 0.8974], ["O", 0.852, 0.9951, 0.7101], ["O", 0.4725, 0.9821, 0.6497], ["Hf", 0.7406, 0.6875, 0.7451], ["Tb", 0.3319, 0.8326, 0.9366], ["O", 0.8221, 0.1364, 0.9613], ["O", 0.5798, 0.5274, 0.8392], ["Tb", 0.7953, 0.3112, 0.879], ["Tb", 0.4509, 0.2627, 0.7383], ["O", 0.1433, 0.8227, 0.6541], ["Hf", 0.6093, 0.3663, 0.8219], ["O", 0.5442, 0.5237, 0.9015], ["O", 0.1585, 0.3336, 0.6537], ["O", 0.0877, 0.5009, 0.7777], ["O", 0.6547, 0.3117, 0.9611], ["O", 0.2158, 0.1314, 0.7615], ["O", 0.3863, 0.3525, 0.6959], ["Hf", 0.9699, 0.6462, 0.9351], ["O", 0.1148, 0.2103, 0.7099], ["Tb", 0.9448, 0.5289, 0.816], ["O", 0.255, 0.767, 0.7236], ["Tb", 0.7336, 0.0666, 0.7414], ["O", 0.3255, 0.1626, 0.9585], ["O", 0.0248, 0.0264, 0.6536], ["O", 0.2447, 0.4576, 0.8927], ["Tb", 0.2489, 0.8309, 0.8216], ["O", 0.4025, 0.6156, 0.7882], ["O", 0.9815, 0.9835, 0.9608], ["Hf", 0.9184, 0.8268, 0.808], ["O", 0.506, 0.5061, 0.9596], ["O", 0.8369, 0.5083, 0.9058], ["O", 0.7583, 0.4054, 0.7907], ["O", 0.8192, 0.6346, 0.6493], ["O", 0.7238, 0.6845, 0.7916], ["Tb", 0.0688, 0.3629, 0.7418], ["O", 0.5974, 0.2153, 0.9048], ["Tb", 0.9513, 0.8192, 0.6739], ["Tb", 0.4101, 0.0941, 0.8717], ["O", 0.3642, 0.9128, 0.7822], ["O", 0.7184, 0.8034, 0.9055], ["O", 0.4543, 0.7554, 0.9056], ["O", 0.5048, 0.9989, 0.9618], ["O", 0.9541, 0.157, 0.7648], ["Tb", 0.7814, 0.4109, 0.742], ["O", 0.7746, 0.4465, 0.849], ["O", 0.9955, 0.067, 0.9058], ["O", 0.1647, 0.6447, 0.9109], ["O", 0.2174, 0.3139, 0.8389], ["O", 0.1594, 0.3364, 0.9591], ["Tb", 0.9537, 0.1628, 0.6754], ["O", 0.5985, 0.9818, 0.703], ["O", 0.8309, 0.6419, 0.9612], ["O", 0.6412, 0.3317, 0.6478], ["O", 0.5886, 0.1706, 0.8327], ["O", 0.7366, 0.7022, 0.7001], ["Hf", 0.3213, 0.4933, 0.6774], ["Tb", 0.2046, 0.4812, 0.8151], ["Hf", 0.6542, 0.8358, 0.6928], ["O", 0.4084, 0.8664, 0.8581], ["Hf", 0.0339, 0.0543, 0.7402], ["O", 0.4804, 0.5239, 0.6496], ["Tb", 0.8618, 0.1183, 0.8141], ["Hf", 0.534, 0.0926, 0.7899], ["O", 0.8727, 0.2849, 0.7201], ["Tb", 0.3891, 0.6944, 0.7425], ["Hf", 0.1298, 0.4536, 0.9324]]}, "structure_after_r2scan": {"lattice_angstrom": [[9.567, 5.524, 0.0], [-9.567, 5.524, 0.0], [0.0, 0.0, 45.947]], "sites_fractional": [["Ga", 0.9986, 0.502, 0.6039], ["Ga", 0.165, 0.8373, 0.6132], ["Ga", 0.0017, 0.0076, 0.6117], ["Ga", 0.1688, 0.3365, 0.6121], ["Ga", 0.329, 0.6643, 0.6115], ["Ga", 0.3329, 0.169, 0.6086], ["Ga", 0.4975, 0.5044, 0.6096], ["Ga", 0.67, 0.8375, 0.6121], ["Ga", 0.4956, 1.0, 0.6104], ["Ga", 0.6609, 0.3336, 0.6092], ["Ga", 0.8312, 0.6655, 0.61], ["Ga", 0.8237, 0.169, 0.6114], ["N", 0.1653, 0.6711, 0.5969], ["N", 0.3286, 0.9984, 0.5962], ["N", 0.1649, 0.1713, 0.5964], ["N", 0.329, 0.5008, 0.5963], ["N", 0.4984, 0.8313, 0.5979], ["N", 0.4973, 0.3384, 0.5953], ["N", 0.667, 0.6702, 0.5965], ["N", 0.8346, 0.007, 0.5973], ["N", 0.6608, 0.1668, 0.5957], ["N", 0.8314, 0.4995, 0.5954], ["N", 0.9991, 0.8376, 0.598], ["N", 0.9992, 0.3339, 0.5976], ["Ga", 0.1686, 0.6695, 0.5539], ["Ga", 0.3327, 0.9994, 0.5543], ["Ga", 0.1661, 0.1672, 0.5543], ["Ga", 0.3326, 0.4998, 0.5542], ["Ga", 0.5004, 0.833, 0.555], ["Ga", 0.4994, 0.3341, 0.5537], ["Ga", 0.6666, 0.6675, 0.5543], ["Ga", 0.8337, 0.0007, 0.5549], ["Ga", 0.6657, 0.1662, 0.5539], ["Ga", 0.8317, 0.4999, 0.5531], ["Ga", 0.0006, 0.8347, 0.555], ["Ga", 0.0001, 0.3314, 0.5541], ["N", 0.0, 0.5, 0.5402], ["N", 0.1667, 0.8333, 0.5402], ["N", 0.0, 0.0, 0.5402], ["N", 0.1667, 0.3333, 0.5402], ["N", 0.3333, 0.6667, 0.5402], ["N", 0.3333, 0.1667, 0.5402], ["N", 0.5, 0.5, 0.5402], ["N", 0.6667, 0.8333, 0.5402], ["N", 0.5, 0.0, 0.5402], ["N", 0.6667, 0.3333, 0.5402], ["N", 0.8333, 0.6667, 0.5402], ["N", 0.8333, 0.1667, 0.5402], ["Ga", 0.0, 0.5, 0.4976], ["Ga", 0.1667, 0.8333, 0.4976], ["Ga", 0.0, 0.0, 0.4976], ["Ga", 0.1667, 0.3333, 0.4976], ["Ga", 0.3333, 0.6667, 0.4976], ["Ga", 0.3333, 0.1667, 0.4976], ["Ga", 0.5, 0.5, 0.4976], ["Ga", 0.6667, 0.8333, 0.4976], ["Ga", 0.5, 0.0, 0.4976], ["Ga", 0.6667, 0.3333, 0.4976], ["Ga", 0.8333, 0.6667, 0.4976], ["Ga", 0.8333, 0.1667, 0.4976], ["N", 0.1667, 0.6667, 0.4837], ["N", 0.3333, 1.0, 0.4837], ["N", 0.1667, 0.1667, 0.4837], ["N", 0.3333, 0.5, 0.4837], ["N", 0.5, 0.8333, 0.4837], ["N", 0.5, 0.3333, 0.4837], ["N", 0.6667, 0.6667, 0.4837], ["N", 0.8333, 1.0, 0.4837], ["N", 0.6667, 0.1667, 0.4837], ["N", 0.8333, 0.5, 0.4837], ["N", 0.0, 0.8333, 0.4837], ["N", 1.0, 0.3333, 0.4837], ["Ga", 0.1667, 0.6667, 0.4411], ["Ga", 0.3333, 1.0, 0.4411], ["Ga", 0.1667, 0.1667, 0.4411], ["Ga", 0.3333, 0.5, 0.4411], ["Ga", 0.5, 0.8333, 0.4411], ["Ga", 0.5, 0.3333, 0.4411], ["Ga", 0.6667, 0.6667, 0.4411], ["Ga", 0.8333, 1.0, 0.4411], ["Ga", 0.6667, 0.1667, 0.4411], ["Ga", 0.8333, 0.5, 0.4411], ["Ga", 0.0, 0.8333, 0.4411], ["Ga", 1.0, 0.3333, 0.4411], ["N", 0.0, 0.5, 0.4271], ["N", 0.1667, 0.8333, 0.4271], ["N", 0.0, 0.0, 0.4271], ["N", 0.1667, 0.3333, 0.4271], ["N", 0.3333, 0.6667, 0.4271], ["N", 0.3333, 0.1667, 0.4271], ["N", 0.5, 0.5, 0.4271], ["N", 0.6667, 0.8333, 0.4271], ["N", 0.5, 0.0, 0.4271], ["N", 0.6667, 0.3333, 0.4271], ["N", 0.8333, 0.6667, 0.4271], ["N", 0.8333, 0.1667, 0.4271], ["Ga", 0.0, 0.5, 0.3845], ["Ga", 0.1667, 0.8333, 0.3845], ["Ga", 0.0, 0.0, 0.3845], ["Ga", 0.1667, 0.3333, 0.3845], ["Ga", 0.3333, 0.6667, 0.3845], ["Ga", 0.3333, 0.1667, 0.3845], ["Ga", 0.5, 0.5, 0.3845], ["Ga", 0.6667, 0.8333, 0.3845], ["Ga", 0.5, 0.0, 0.3845], ["Ga", 0.6667, 0.3333, 0.3845], ["Ga", 0.8333, 0.6667, 0.3845], ["Ga", 0.8333, 0.1667, 0.3845], ["N", 0.1667, 0.6667, 0.3706], ["N", 0.3333, 1.0, 0.3706], ["N", 0.1667, 0.1667, 0.3706], ["N", 0.3333, 0.5, 0.3706], ["N", 0.5, 0.8333, 0.3706], ["N", 0.5, 0.3333, 0.3706], ["N", 0.6667, 0.6667, 0.3706], ["N", 0.8333, 1.0, 0.3706], ["N", 0.6667, 0.1667, 0.3706], ["N", 0.8333, 0.5, 0.3706], ["N", 0.0, 0.8333, 0.3706], ["N", 1.0, 0.3333, 0.3706], ["H", 0.3333, 1.0, 0.3484], ["H", 0.1667, 0.1667, 0.3484], ["H", 0.3333, 0.5, 0.3484], ["H", 0.5, 0.8333, 0.3484], ["H", 0.6667, 0.6667, 0.3484], ["H", 0.6667, 0.1667, 0.3484], ["H", 0.8333, 0.5, 0.3484], ["H", 0.0, 0.8333, 0.3484], ["H", 1.0, 0.3333, 0.3484], ["Ga", 0.0029, 0.498, 0.0], ["Ga", 0.1647, 0.8304, 0.0], ["Ga", 0.0006, 0.996, 0.0007], ["Ga", 0.1684, 0.3294, 0.9987], ["Ga", 0.3362, 0.6588, 0.9984], ["Ga", 0.3338, 0.1651, 0.9985], ["Ga", 0.5023, 0.4995, 0.0001], ["Ga", 0.6689, 0.8311, 0.0011], ["Ga", 0.5023, 0.9995, 0.0029], ["Ga", 0.6697, 0.334, 0.0014], ["Ga", 0.8341, 0.664, 0.0001], ["Ga", 0.8385, 0.1636, 0.002], ["N", 0.172, 0.6656, 0.0131], ["N", 0.3332, 0.9982, 0.0137], ["N", 0.1676, 0.1642, 0.0136], ["N", 0.3345, 0.4958, 0.0139], ["N", 0.4998, 0.829, 0.0136], ["N", 0.5008, 0.3319, 0.0137], ["N", 0.6683, 0.6648, 0.0143], ["N", 0.8342, 0.996, 0.015], ["N", 0.6707, 0.166, 0.0148], ["N", 0.8373, 0.4983, 0.0144], ["N", 0.0007, 0.8303, 0.0146], ["N", 0.0032, 0.3322, 0.014], ["Ga", 0.1679, 0.6668, 0.0559], ["Ga", 0.3325, 0.0001, 0.0563], ["Ga", 0.167, 0.1669, 0.056], ["Ga", 0.3333, 0.4994, 0.0562], ["Ga", 0.4994, 0.8318, 0.0564], ["Ga", 0.4995, 0.3331, 0.0562], ["Ga", 0.667, 0.6661, 0.0565], ["Ga", 0.8336, 0.9993, 0.057], ["Ga", 0.6676, 0.1671, 0.057], ["Ga", 0.8343, 0.5001, 0.0565], ["Ga", 1.0, 0.8329, 0.0566], ["Ga", 0.0011, 0.3338, 0.0564], ["N", 0.0, 0.5, 0.0705], ["N", 0.1667, 0.8333, 0.0705], ["N", 0.0, 0.0, 0.0705], ["N", 0.1667, 0.3333, 0.0705], ["N", 0.3333, 0.6667, 0.0705], ["N", 0.3333, 0.1667, 0.0705], ["N", 0.5, 0.5, 0.0705], ["N", 0.6667, 0.8333, 0.0705], ["N", 0.5, 0.0, 0.0705], ["N", 0.6667, 0.3333, 0.0705], ["N", 0.8333, 0.6667, 0.0705], ["N", 0.8333, 0.1667, 0.0705], ["Ga", 0.0, 0.5, 0.113], ["Ga", 0.1667, 0.8333, 0.113], ["Ga", 0.0, 0.0, 0.113], ["Ga", 0.1667, 0.3333, 0.113], ["Ga", 0.3333, 0.6667, 0.113], ["Ga", 0.3333, 0.1667, 0.113], ["Ga", 0.5, 0.5, 0.113], ["Ga", 0.6667, 0.8333, 0.113], ["Ga", 0.5, 0.0, 0.113], ["Ga", 0.6667, 0.3333, 0.113], ["Ga", 0.8333, 0.6667, 0.113], ["Ga", 0.8333, 0.1667, 0.113], ["N", 0.1667, 0.6667, 0.127], ["N", 0.3333, 1.0, 0.127], ["N", 0.1667, 0.1667, 0.127], ["N", 0.3333, 0.5, 0.127], ["N", 0.5, 0.8333, 0.127], ["N", 0.5, 0.3333, 0.127], ["N", 0.6667, 0.6667, 0.127], ["N", 0.8333, 1.0, 0.127], ["N", 0.6667, 0.1667, 0.127], ["N", 0.8333, 0.5, 0.127], ["N", 0.0, 0.8333, 0.127], ["N", 1.0, 0.3333, 0.127], ["Ga", 0.1667, 0.6667, 0.1696], ["Ga", 0.3333, 1.0, 0.1696], ["Ga", 0.1667, 0.1667, 0.1696], ["Ga", 0.3333, 0.5, 0.1696], ["Ga", 0.5, 0.8333, 0.1696], ["Ga", 0.5, 0.3333, 0.1696], ["Ga", 0.6667, 0.6667, 0.1696], ["Ga", 0.8333, 1.0, 0.1696], ["Ga", 0.6667, 0.1667, 0.1696], ["Ga", 0.8333, 0.5, 0.1696], ["Ga", 0.0, 0.8333, 0.1696], ["Ga", 1.0, 0.3333, 0.1696], ["N", 0.0, 0.5, 0.1835], ["N", 0.1667, 0.8333, 0.1835], ["N", 0.0, 0.0, 0.1835], ["N", 0.1667, 0.3333, 0.1835], ["N", 0.3333, 0.6667, 0.1835], ["N", 0.3333, 0.1667, 0.1835], ["N", 0.5, 0.5, 0.1835], ["N", 0.6667, 0.8333, 0.1835], ["N", 0.5, 0.0, 0.1835], ["N", 0.6667, 0.3333, 0.1835], ["N", 0.8333, 0.6667, 0.1835], ["N", 0.8333, 0.1667, 0.1835], ["Ga", 0.0, 0.5, 0.2261], ["Ga", 0.1667, 0.8333, 0.2261], ["Ga", 0.0, 0.0, 0.2261], ["Ga", 0.1667, 0.3333, 0.2261], ["Ga", 0.3333, 0.6667, 0.2261], ["Ga", 0.3333, 0.1667, 0.2261], ["Ga", 0.5, 0.5, 0.2261], ["Ga", 0.6667, 0.8333, 0.2261], ["Ga", 0.5, 0.0, 0.2261], ["Ga", 0.6667, 0.3333, 0.2261], ["Ga", 0.8333, 0.6667, 0.2261], ["Ga", 0.8333, 0.1667, 0.2261], ["N", 0.1667, 0.6667, 0.24], ["N", 0.3333, 1.0, 0.24], ["N", 0.1667, 0.1667, 0.24], ["N", 0.3333, 0.5, 0.24], ["N", 0.5, 0.8333, 0.24], ["N", 0.5, 0.3333, 0.24], ["N", 0.6667, 0.6667, 0.24], ["N", 0.8333, 1.0, 0.24], ["N", 0.6667, 0.1667, 0.24], ["N", 0.8333, 0.5, 0.24], ["N", 0.0, 0.8333, 0.24], ["N", 1.0, 0.3333, 0.24], ["H", 0.3333, 1.0, 0.2622], ["H", 0.1667, 0.1667, 0.2622], ["H", 0.3333, 0.5, 0.2622], ["H", 0.5, 0.8333, 0.2622], ["H", 0.6667, 0.6667, 0.2622], ["H", 0.6667, 0.1667, 0.2622], ["H", 0.8333, 0.5, 0.2622], ["H", 0.0, 0.8333, 0.2622], ["H", 1.0, 0.3333, 0.2622], ["O", 0.8138, 0.193, 0.6508], ["Tb", 0.8049, 0.6596, 0.8814], ["O", 0.6264, 0.1935, 0.7512], ["O", 0.2929, 0.6373, 0.6511], ["O", 0.9288, 0.7311, 0.8415], ["O", 0.4439, 0.2872, 0.8462], ["O", 0.6473, 0.8087, 0.7416], ["Hf", 0.6744, 0.1598, 0.942], ["O", 0.6379, 0.5054, 0.747], ["Tb", 0.6264, 0.1768, 0.6783], ["O", 0.2738, 0.5112, 0.7191], ["O", 0.6722, 0.8273, 0.9603], ["Hf", 0.8413, 0.9851, 0.9341], ["O", 0.6882, 0.042, 0.7881], ["O", 0.0245, 0.5113, 0.9596], ["O", 0.9484, 0.8842, 0.7619], ["O", 0.4801, 0.2558, 0.7897], ["Hf", 0.5484, 0.6732, 0.9327], ["O", 0.6662, 0.3597, 0.7062], ["Tb", 0.262, 0.1729, 0.8115], ["Tb", 0.6449, 0.499, 0.6757], ["O", 0.8315, 0.1259, 0.8619], ["O", 0.9306, 0.6638, 0.7339], ["Hf", 0.5802, 0.6844, 0.8155], ["O", 0.0725, 0.7747, 0.7945], ["Tb", 0.0584, 0.2382, 0.8759], ["Tb", 0.5024, 0.3372, 0.9331], ["O", 0.3275, 0.1679, 0.6473], ["Tb", 0.1577, 0.0218, 0.9273], ["O", 0.1564, 0.8254, 0.9594], ["O", 0.719, 0.8655, 0.8322], ["Hf", 0.304, 0.6724, 0.877], ["O", 0.4689, 0.7084, 0.6934], ["O", 0.3513, 0.6487, 0.9571], ["O", 0.4171, 0.6153, 0.8487], ["O", 0.7104, 0.0452, 0.9131], ["O", 0.9892, 0.3552, 0.8318], ["O", 0.1174, 0.9681, 0.7104], ["O", 0.7077, 0.8615, 0.651], ["O", 0.2619, 0.0138, 0.837], ["Tb", 0.3394, 0.8292, 0.6773], ["Tb", 0.1438, 0.8375, 0.7473], ["Hf", 0.2714, 0.1613, 0.6859], ["O", 0.0207, 0.0438, 0.8179], ["O", 0.4048, 0.1157, 0.7032], ["O", 0.312, 0.9734, 0.9078], ["Tb", 0.6456, 0.9171, 0.8737], ["O", 0.983, 0.3385, 0.9064], ["Hf", 0.4092, 0.4247, 0.8693], ["O", 0.1751, 0.6335, 0.8416], ["O", 0.9899, 0.8, 0.909], ["O", 0.3344, 0.2492, 0.8969], ["O", 0.8708, 0.0077, 0.7101], ["O", 0.4865, 0.9968, 0.6497], ["Hf", 0.7643, 0.7069, 0.7449], ["Tb", 0.341, 0.841, 0.937], ["O", 0.8296, 0.1425, 0.9616], ["O", 0.5955, 0.5411, 0.8392], ["Tb", 0.8084, 0.3175, 0.8784], ["Tb", 0.4772, 0.2817, 0.7389], ["O", 0.1566, 0.8258, 0.6537], ["Hf", 0.6261, 0.3806, 0.822], ["O", 0.5551, 0.5305, 0.9016], ["O", 0.1714, 0.3433, 0.6535], ["O", 0.0957, 0.5104, 0.7781], ["O", 0.6632, 0.3175, 0.9614], ["O", 0.2325, 0.1344, 0.7613], ["O", 0.4066, 0.3668, 0.6967], ["Hf", 0.9774, 0.6518, 0.935], ["O", 0.1342, 0.2259, 0.7103], ["Tb", 0.9607, 0.5457, 0.817], ["O", 0.2737, 0.7807, 0.7234], ["Tb", 0.7502, 0.0786, 0.7415], ["O", 0.3333, 0.1685, 0.9587], ["O", 0.0193, 0.0248, 0.6528], ["O", 0.2596, 0.4696, 0.8932], ["Tb", 0.2693, 0.843, 0.8209], ["O", 0.4167, 0.6264, 0.7881], ["O", 0.9866, 0.9867, 0.9611], ["Hf", 0.934, 0.8404, 0.8082], ["O", 0.5126, 0.5119, 0.9597], ["O", 0.8455, 0.5127, 0.9062], ["O", 0.775, 0.4244, 0.7907], ["O", 0.8331, 0.6451, 0.6491], ["O", 0.7401, 0.6979, 0.7915], ["Tb", 0.0861, 0.377, 0.7417], ["O", 0.6089, 0.2234, 0.9048], ["Tb", 0.9717, 0.8272, 0.6747], ["Tb", 0.4243, 0.1037, 0.8719], ["O", 0.3805, 0.9303, 0.7807], ["O", 0.727, 0.8087, 0.9058], ["O", 0.4642, 0.7643, 0.9064], ["O", 0.5153, 0.0079, 0.9621], ["O", 0.9736, 0.172, 0.7653], ["Tb", 0.8103, 0.4337, 0.742], ["O", 0.7877, 0.4608, 0.8497], ["O", 0.0023, 0.072, 0.9062], ["O", 0.1735, 0.6528, 0.9107], ["O", 0.2332, 0.3263, 0.8392], ["O", 0.1648, 0.3403, 0.9592], ["Tb", 0.9694, 0.1754, 0.6754], ["O", 0.6108, 0.9898, 0.7034], ["O", 0.8386, 0.6488, 0.9612], ["O", 0.6481, 0.341, 0.6479], ["O", 0.6084, 0.1855, 0.8323], ["O", 0.7558, 0.718, 0.6998], ["Hf", 0.3361, 0.5039, 0.6772], ["Tb", 0.2168, 0.4911, 0.8154], ["Hf", 0.6717, 0.8485, 0.6924], ["O", 0.4225, 0.8779, 0.8587], ["Hf", 0.051, 0.0694, 0.7404], ["O", 0.4899, 0.5271, 0.6492], ["Tb", 0.874, 0.1275, 0.815], ["Hf", 0.5517, 0.1086, 0.7897], ["O", 0.8912, 0.2958, 0.719], ["Tb", 0.4096, 0.7092, 0.7421], ["Hf", 0.1424, 0.4633, 0.9329]]}, "definitions": "The barrier for holes is the channel's valence edge less the insulator's, and that for electrons is the insulator's conduction edge less the channel's. By our own rule, the glass's valence edge passes over one filled level for every 20 anions, which in oxides usually puts it 0.2 to 0.7 eV under the highest, and with nitrogen can put it further. Its conduction edge passes over up to as many empty levels that are spread over fewer than ten atoms.", "run_times": ["r²SCAN and HSE06 on the channel's crystal in our DFT code (4 atoms): 11 s on 16 vCPUs (Intel Xeon).", "melt, quench and vibrations of the glass with PET-MAD, 6 runs (100 atoms): 2,439 to 3,209 s each on 4 vCPUs (AMD EPYC).", "r²SCAN relaxation of the glass in our DFT code, 6 runs (100 atoms): 208 to 530 s each on 16 vCPUs (AMD EPYC, Intel Xeon).", "levels of the glass in our DFT code, once with HSE06 and twice with dielectric-dependent PBE0, 6 runs (100 atoms): 342 to 630 s each on 16 vCPUs (AMD EPYC).", "melt and quench of the insulator on the channel with PET-MAD, 10 runs (285 atoms): 802 to 1,976 s each on 16 vCPUs (AMD EPYC, Intel Xeon).", "r²SCAN relaxation of the stack in our DFT code, 10 runs (375 atoms): 409 to 925 s each on 16 vCPUs (AMD EPYC, Intel Xeon)."]}